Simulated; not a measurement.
{"material": "amorphous In₂O₃", "defect": "F in place of O", "method": "These results are calculated by density functional theory, in the hybrid HSE06 unless a key names another functional. The film is modelled by 6 periodic cells, with no surface, which were chosen from 8 for a low energy and a wide gap. First the learned potential PET-MAD-S 1.6 quenched them from the melt at about 60 K/ps, with springs to keep hot anions from pairing. r²SCAN then aged each by keeping whichever of over 100 local disturbances lowered it, and r²SCAN+rVV10 relaxed it to zero stress. Plain r²SCAN then relaxed its atoms once more. Each site is a random O atom of a cell. The film only relaxes about the defect, and isn't melted or annealed with it, so an impurity that was there during growth may be bonded otherwise. Our plane-wave PAW DFT code relaxed each charge at fixed volume and spin, first in r²SCAN (500 eV) from distorted starts and from the neighbouring charges' structures, and then in HSE06 (450 eV) from the best of those, at the k-point (¼, ¼, ¼), with Γ too for the band edges. Spin–orbit coupling and zero-point motion are left out. Charged cells have Kumagai and Oba's correction, and vertical levels that of Gake et al., both in our own code, with the film's dielectric constants from perturbation theory in r²SCAN, at Γ in one to three of its cells.", "known_error": "In our tests, mostly on vacancies, H and main-group guests in oxides and nitrides, a site's thermodynamic level in HSE06 moved by 0.05 eV in VASP at the same structures (root mean square), by 0.2 in a cell four times as large, and by 0.2 with 60% more starts, which moved a mean of six sites by 0.1. Most hardly moved, and a few by 1 eV or more. Those starts moved HSE06's vertical levels by 0.4 eV, and formation energies in both HSE06 and r²SCAN by 0.2, apart from two sites in Si₃N₄. Where we compared them, HSE06's gaps of such cells lay from about 1.5 eV under measured ones (SiO₂ and AlN) to about 1 over (Nb₂O₅), so whether a level near an edge is in a real film's gap isn't settled.", "check_against_measurements": "In HSE06, eleven vertical levels in amorphous oxides were 0.9 eV from measured absorption, photoemission and detrapping energies (root mean square), which misses our bar of 0.6, though an absorption also has the attraction that these leave out. The error in a change was 1.2 eV, against 2.1 for predicting none. HSE06's thermodynamic levels in two silicate glasses failed against redox potentials in melts: under 80% of pairs were in order, and changes were worse than predicting none. A melt compensates each charge and these cells don't, and the errors follow the defect's charge, by about 1 eV for each unit.", "definitions": "A level is the Fermi level at which two relaxed charges are equal in energy, whatever barrier lies between them. A vertical level keeps the atoms of its first charge, and has no attraction between electron and hole. Each method's edges are its own highest filled and lowest empty levels of the same cell with nothing added. They can be tail states, and they and the film's own traps can lie on the miscoordinated atoms that a fast quench leaves. U is the level at which a charge gains an electron less that at which it loses one. It is given only at sites where every carrier is on or beside the defect, so its mean needn't be the difference of the mean levels. A carrier counts as spread if under about half of it lies in a sphere of 15 atoms' volume. So small a cell can't hold a shallow, hydrogen-like state. A state with no unpaired electron is spin-restricted. Each method has its own state of each charge, which is the lowest that it found, except that one with a spread carrier has to be 0.7 eV lower to count, and one with a carrier trapped elsewhere 0.5 eV. Charges that weren't tried can be lower, as the film itself can trap further carriers. A bond is any contact within 0.45 Å of the covalent radii's sum that no third atom bridges at over 80°. Formation energies have the Fermi level at the method's own valence edge, and exchange atoms with F₂ molecules and O₂ molecules. They leave out what the glass itself gained, where undoing the defect shows a gain. An atom's spin or share is that in its Voronoi cell.", "charges_tried": ["+1", "0", "−1"], "site": "4 of 6", "place_angstrom": [7.01, 3.02, 7.22], "bonds_of_the_O_that_was_there_in_r2scan": "In at 2.09, In at 2.09, In at 2.15 Å", "the_host_cells_atoms_by_number_of_bonds_in_r2scan": {"In": {"5": 16, "6": 25, "7": 1}, "O": {"3": 15, "4": 48}}, "structure_before_relaxing_made_from_the_r2scan_host": {"lattice_angstrom": [[11.065, -0.025, -0.082], [-0.024, 11.405, -0.085], [-0.082, -0.088, 11.053]], "positions_angstrom": {"In1": [8.84, 1.53, 5.08], "In2": [5.05, 3.74, 8.71], "In3": [10.46, 8.5, 9.75], "In4": [7.04, 4.01, 0.15], "In5": [0.55, 2.25, 2.66], "In6": [8.77, 4.31, 2.78], "In7": [9.03, 1.55, -0.04], "In8": [5.13, 9.48, 7.34], "In9": [0.95, 8.67, 1.76], "In10": [2.78, 7.56, 5.02], "In11": [10.3, 5.1, -0.12], "In12": [3.5, 0.3, 2.47], "In13": [4.04, 6.33, 2.35], "In14": [6.45, 11.08, 4.79], "In15": [0.79, 10.84, 4.86], "In16": [10.57, 0.5, 8.07], "In17": [8.68, 9.42, 6.64], "In18": [0.68, 5.56, 2.95], "In19": [6.05, 3.69, 5.42], "In20": [9.14, 5.66, 5.47], "In21": [1.12, 0.3, 11.08], "In22": [3.44, 1.23, 5.98], "In23": [7.94, 6.73, 8.48], "In24": [7.13, 9.77, 10.16], "In25": [9.36, 10.49, 2.14], "In26": [3.61, 3.4, 1.03], "In27": [8.83, 3.24, 8.22], "In28": [1.51, 9.59, 7.67], "In29": [0.26, 3.2, 5.63], "In30": [6.09, 9.17, 1.9], "In31": [4.16, 6.69, 7.74], "In32": [2.34, 1.89, 8.66], "In33": [6.37, 7.32, 4.93], "In34": [6.74, 1.19, 2.37], "In35": [3.03, 4.42, 5.59], "In36": [4.85, 0.81, 10.42], "In37": [8.91, 7.4, 1.44], "In38": [6.61, 1.07, 7.85], "In39": [2.28, 6.29, -0.33], "In40": [5.52, 6.6, 10.56], "In41": [0.46, 5.95, 7.73], "In42": [3.27, 9.35, 10.58], "O43": [2.46, 5.11, 1.43], "O44": [6.79, 9.26, 5.71], "O45": [5.92, 10.83, 8.83], "O46": [1.77, 0.32, 7.19], "O47": [2.2, 1.81, 1.49], "O48": [1.46, 8.16, 10.7], "O49": [3.85, 5.66, 9.51], "O50": [8.24, 0.14, 3.56], "O51": [5.25, 4.88, 1.05], "O52": [11.07, 9.81, 3.15], "O53": [3.38, 8.84, 8.47], "O54": [11.06, 6.64, 1.18], "O55": [1.44, 3.82, 3.94], "O56": [8.21, 5.45, 1.16], "O57": [10.47, 10.43, 6.42], "O58": [8.24, 7.32, 6.39], "O59": [6.63, 5.13, 9.47], "O60": [3.58, 2.87, 10.08], "O61": [9.71, 6.15, 3.46], "O62": [7.8, 11.31, 0.62], "O63": [2.48, 11.9, 4.15], "O64": [3.86, 5.81, 4.33], "O65": [0.76, 5.15, 9.63], "O66": [1.99, 7.34, 3.07], "O67": [10.56, 0.79, 1.21], "O68": [7.02, 8.07, 0.27], "O69": [0.31, 10.41, 9.38], "O70": [11.19, 5.28, 5.73], "O71": [10.65, 3.9, 1.74], "O72": [10.04, 2.18, 6.87], "O73": [2.97, 0.06, 9.98], "O74": [0.15, 7.96, 7.95], "O75": [4.93, 11.21, 6.18], "O76": [8.68, 1.02, 8.98], "O77": [7.92, 2.69, 1.58], "O78": [5.33, 7.76, 3.17], "O79": [5.12, 10.16, 11.28], "O80": [4.01, 7.57, 0.57], "O81": [4.88, 1.68, 1.44], "O82": [0.49, 1.75, 9.63], "O83": [9.27, 5.19, 7.66], "O84": [5.41, 10.93, 2.96], "O85": [4.22, 2.85, 4.88], "O86": [8.98, 3.46, 10.27], "O87": [7.91, 0.17, 6.43], "O88": [4.85, 4.81, 6.9], "O89": [4.44, 1.85, 7.85], "O90": [9.27, 6.75, 10.09], "O91": [8.03, 8.84, 2.69], "O92": [10.06, 9.13, 0.68], "O93": [2.37, 6.24, 6.73], "O94": [9.25, 3.55, 4.64], "O95": [10.9, 1.33, 4.36], "O96": [4.63, 7.86, 6.05], "O97": [5.95, 7.7, 8.6], "O98": [6.3, 2.27, 9.95], "O99": [6.77, 1.96, 4.41], "O100": [7.1, 5.35, 4.65], "O101": [8.53, 9.07, 8.74], "O102": [2.01, 3.03, 6.82], "O103": [2.29, 10.34, 1.26], "O104": [1.96, 9.29, 5.66], "F105": [7.01, 3.02, 7.22]}}, "gap_in_hse06_ev": 2.11, "gap_in_r2scan_ev": 1.12, "levels": [{"charges": "+1/0", "above_valence_edge_in_hse06_ev": null, "below_conduction_edge_in_hse06_ev": null, "notes_on_hse06": ["Here there is no value, as a carrier is spread over the cell at charge 0."]}, {"charges": "0/−1", "above_valence_edge_in_hse06_ev": null, "below_conduction_edge_in_hse06_ev": null, "notes_on_hse06": ["Here there is no value, as a carrier is spread over the cell at charge 0 and −1."]}], "states_in_hse06": [{"charge": "+1", "unpaired_electrons": 0, "lowest_of_the_charges_tried_at_fermi_levels": "throughout the gap", "formation_energy_in_hse06_ev": -3.27, "formation_energy_in_r2scan_ev": -2.63, "correction_included_in_hse06_ev": 0.1, "bonds_of_the_added_F": "In at 2.21, In at 2.21, In at 2.37 Å", "other_minima": [{"uncorrected_energy_over_this_in_hse06_ev": 0.05, "unpaired_electrons": 0}], "unpaired_electrons_tried_in_either_method": [0], "starts": {"HSE06": 2, "r²SCAN": 8}, "largest_force_ev_per_angstrom": 0.018, "relaxed_positions_of_atoms_that_moved_over_0.15_angstrom": {"In19": [5.97, 3.75, 5.27], "In27": [9.1, 3.22, 8.31], "In38": [6.68, 1.1, 7.99], "O61": [9.78, 6.08, 3.58], "O70": [11.18, 5.15, 5.88], "O75": [4.79, 11.08, 6.1], "O89": [4.63, 1.87, 7.77], "F105": [7.22, 3.08, 7.16]}}, {"charge": "0", "unpaired_electrons": 1, "carriers": "some spread over the cell", "bonds_of_the_added_F": "In at 2.21, In at 2.22, In at 2.37 Å", "atoms_with_most_spin": [{"atom": "In26", "spin": 0.02, "from_the_added_atom_angstrom": 6.2, "bonds": "O at 2.06, O at 2.09, O at 2.16, O at 2.18, O at 2.20 Å"}], "unpaired_electrons_tried_in_either_method": [1], "starts": {"HSE06": 4, "r²SCAN": 15}, "largest_force_ev_per_angstrom": 0.013, "relaxed_positions_of_atoms_that_moved_over_0.15_angstrom": {"In19": [5.97, 3.76, 5.27], "In27": [9.11, 3.23, 8.32], "In38": [6.69, 1.11, 8.0], "O70": [11.19, 5.16, 5.87], "O75": [4.77, 11.07, 6.09], "O89": [4.63, 1.88, 7.76], "F105": [7.23, 3.09, 7.16]}}, {"charge": "−1", "unpaired_electrons": 0, "carriers": "some spread over the cell", "bonds_of_the_added_F": "In at 2.15, In at 2.25 Å", "unpaired_electrons_tried_in_either_method": [0, 2], "starts": {"HSE06": 2, "r²SCAN": 27}, "largest_force_ev_per_angstrom": 0.007, "relaxed_positions_of_atoms_that_moved_over_0.15_angstrom": {"In1": [8.81, 1.69, 4.96], "In6": [8.58, 4.19, 2.83], "In8": [5.28, 9.47, 7.44], "In10": [3.07, 7.8, 4.97], "In14": [6.47, 10.89, 4.8], "In17": [9.03, 9.11, 6.86], "In19": [5.86, 4.05, 4.97], "In22": [3.54, 1.1, 5.98], "In24": [7.09, 9.67, 10.27], "In27": [9.15, 3.28, 8.24], "In30": [5.77, 9.13, 1.99], "In33": [6.57, 7.58, 4.84], "In37": [8.68, 7.39, 1.82], "In38": [6.68, 1.2, 7.99], "In41": [0.54, 6.08, 7.66], "O44": [7.06, 9.39, 6.05], "O54": [11.38, 6.55, 1.14], "O57": [10.25, 10.62, 6.29], "O64": [4.28, 5.43, 4.24], "O66": [2.04, 7.24, 3.22], "O68": [6.93, 8.05, 0.51], "O74": [-0.01, 8.09, 7.87], "O75": [4.74, 10.84, 5.98], "O77": [7.96, 2.6, 1.34], "O78": [4.82, 7.99, 3.44], "O87": [7.37, 0.87, 6.12], "O91": [7.53, 8.6, 3.16], "O92": [9.9, 8.93, 0.92], "O93": [2.48, 6.34, 6.59], "O94": [9.43, 3.67, 4.66], "O96": [4.85, 7.82, 6.12], "O97": [6.01, 7.72, 8.75], "O99": [7.09, 2.79, 3.8], "O100": [7.21, 5.58, 4.54], "O101": [8.58, 9.14, 8.91], "F105": [7.2, 3.28, 7.31]}}]}